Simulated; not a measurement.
{"material": "amorphous Si₀.₉B₀.₁O₁.₉₅ on 3C-SiC", "family": "amorphous insulators on silicon, germanium and other cubic channels", "design": {"channel": "3C-SiC", "host": "Si", "guest": "B", "share": 0.1, "nitrogen": 0}, "what": "one periodic stack of amorphous Si₀.₉B₀.₁O₁.₉₅ and 3C-SiC(001), with two interfaces", "formula": "B4C60O88Si101", "method": "A stack is periodic, with two abrupt interfaces on 3C-SiC(001), and has no native oxide, interlayer, hydrogen or fixed charge. Both of the channel's faces end in Si. The insulator has just enough extra anions to take the electrons of the faces' cut bonds. The insulator was melted and quenched between the faces by the learned potential PET-MAD, with every mass set to 25 u, under restraints that keep the channel whole, its back bonds free of anions, the anions apart and the film unpolarised. Then r²SCAN relaxed it for up to about eight steps at one k-point, with the channel's inner planes held, and lined up the two sides by the potentials at their atoms. The insulator's edges are medians over 6 cells of the glass alone, which PET-MAD quenched and r²SCAN relaxed. They are from PBE0 with 1/ε∞ of exact exchange, in one snapshot of PET-MAD's zero-point and 300 K vibrations. The channel's edges are HSE06's at r²SCAN's lattice, with the valence edge raised as spin–orbit coupling raises r²SCAN's. The code is our DFT code, but for the channel's lattice and spin–orbit shift and the glass's ε∞, which are VASP's.", "check_against_measurements": {"summary": "This method failed its check, against internal photoemission from one group on 12 channels and photoemission from seven groups on silicon. Between channels, a change in the insulator's conduction edge over the channel's valence edge was 0.68 eV off (root mean square), where 0.5 was allowed and predicting no change gives 0.70. A change of insulator was 0.69 eV off for electrons, against 0.64, and 0.87 for holes, against 0.92. Without silica, both were about twice as far off as predicting no change. Against internal photoemission, the conduction edges of insulators other than silica lay 0.5 eV too low on silicon, on average, and 0.5 eV too high on germanium. Barriers for holes were 0.7 eV too high on average, and Al₂O₃'s and HfO₂'s on silicon 0.9 to 2.3 eV too high. Nine of the alloy channels weren't compared, SiGe among them. The channel's gap, which the barrier for electrons subtracts, is unchecked, as are the density, the permittivity and the bonds.", "properties": {}}, "caveats": ["The potential feels no long-range field, and it sets where the ions near the interface end up, and so the interface's dipole. Melting eight pairs again in r²SCAN moved their mean barriers by up to 0.7 eV, and the standard errors leave that out.", "A stack has a gap if r²SCAN gives it over 0.3 eV at its one k-point. The others are averaged in, and the mean is unsound if they are the majority.", "By our own rule, a cell is partly crystallised if its cations' strongest Bragg peak is over half a perfect crystal's. Glassy ones have 0.15 to 0.4 of it, and some lie between.", "The hybrid's gaps of these glasses can miss those of real films by about 2 eV either way. Silica's is 9.9 eV against a measured 8.9 (Afanas'ev and Stesmans, 2000)."], "against_photoemission": "This very pair wasn't compared. In the check's SiO₂ on 3C-SiC, the insulator's conduction edge over the channel's valence edge is within 0.1 eV of one group's measured value, and the barrier for holes is 1.09 eV above what follows from that group's gap of the insulator. This design may miss by another amount.", "this_stack": {"electron_barrier_ev": 3.815, "hole_barrier_ev": 3.984, "r2scan_gap_at_one_k_point_ev": 2.716}, "mean_of_all_stacks": {"electron_barrier_ev": 3.853, "hole_barrier_ev": 3.946, "percent_with_a_gap": 100.0}, "partly_crystallised": false, "strongest_bragg_peak_of_the_cations": 0.316, "mean_atom_of_the_channel_faces": {"bonds_to_insulator_anions": 2.0, "bonds_to_insulator_cations": 0.0, "bonds_along_the_face": 0.0, "share_with_under_four_bonds": 0.0}, "largest_force_left_ev_angstrom": 0.136, "quench_ps": 13.8, "structure_from_learned_potential": {"lattice_angstrom": [[8.708, 4.354, 0.0], [-4.354, 8.708, 0.0], [0.0, 0.0, 33.65]], "sites_fractional": [["Si", 0.9942, 0.0004, 0.3873], ["Si", 0.2804, 0.0933, 0.3846], ["Si", 0.2141, 0.4026, 0.3838], ["Si", 0.4892, 0.4977, 0.3841], ["Si", 0.4129, 0.8049, 0.3853], ["Si", 0.6993, 0.9027, 0.3871], ["Si", 0.5593, 0.1957, 0.3909], ["Si", 0.9295, 0.3215, 0.3952], ["Si", 0.7666, 0.6011, 0.3911], ["Si", 0.1344, 0.7045, 0.3878], ["C", 0.2482, 0.2481, 0.3532], ["C", 0.3479, 0.949, 0.354], ["C", 0.4513, 0.6518, 0.3536], ["C", 0.5437, 0.3451, 0.3553], ["C", 0.6437, 0.0565, 0.3583], ["C", 0.7468, 0.7503, 0.356], ["C", 0.8514, 0.4563, 0.3608], ["C", 0.946, 0.1591, 0.3592], ["C", 0.0511, 0.8471, 0.3572], ["C", 0.158, 0.5536, 0.3543], ["Si", 0.0956, 0.2014, 0.3233], ["Si", 0.1986, 0.8986, 0.3227], ["Si", 0.3029, 0.6018, 0.3217], ["Si", 0.3982, 0.2977, 0.3219], ["Si", 0.4988, 0.0016, 0.3232], ["Si", 0.601, 0.7005, 0.3224], ["Si", 0.7007, 0.3976, 0.3251], ["Si", 0.7967, 0.1057, 0.3255], ["Si", 0.9002, 0.7972, 0.3242], ["Si", 0.0002, 0.5038, 0.3247], ["C", 0.15, 0.05, 0.2911], ["C", 0.45, 0.15, 0.2911], ["C", 0.35, 0.45, 0.2911], ["C", 0.65, 0.55, 0.2911], ["C", 0.55, 0.85, 0.2911], ["C", 0.85, 0.95, 0.2911], ["C", 0.75, 0.25, 0.2911], ["C", 0.05, 0.35, 0.2911], ["C", 0.95, 0.65, 0.2911], ["C", 0.25, 0.75, 0.2911], ["Si", 0.0, 0.0, 0.2588], ["Si", 0.3, 0.1, 0.2588], ["Si", 0.2, 0.4, 0.2588], ["Si", 0.5, 0.5, 0.2588], ["Si", 0.4, 0.8, 0.2588], ["Si", 0.7, 0.9, 0.2588], ["Si", 0.6, 0.2, 0.2588], ["Si", 0.9, 0.3, 0.2588], ["Si", 0.8, 0.6, 0.2588], ["Si", 0.1, 0.7, 0.2588], ["C", 0.25, 0.25, 0.2264], ["C", 0.35, 0.95, 0.2264], ["C", 0.45, 0.65, 0.2264], ["C", 0.55, 0.35, 0.2264], ["C", 0.65, 0.05, 0.2264], ["C", 0.75, 0.75, 0.2264], ["C", 0.85, 0.45, 0.2264], ["C", 0.95, 0.15, 0.2264], ["C", 0.05, 0.85, 0.2264], ["C", 0.15, 0.55, 0.2264], ["Si", 0.1, 0.2, 0.1941], ["Si", 0.2, 0.9, 0.1941], ["Si", 0.3, 0.6, 0.1941], ["Si", 0.4, 0.3, 0.1941], ["Si", 0.5, 1.0, 0.1941], ["Si", 0.6, 0.7, 0.1941], ["Si", 0.7, 0.4, 0.1941], ["Si", 0.8, 0.1, 0.1941], ["Si", 0.9, 0.8, 0.1941], ["Si", 1.0, 0.5, 0.1941], ["C", 0.15, 0.05, 0.1617], ["C", 0.45, 0.15, 0.1617], ["C", 0.35, 0.45, 0.1617], ["C", 0.65, 0.55, 0.1617], ["C", 0.55, 0.85, 0.1617], ["C", 0.85, 0.95, 0.1617], ["C", 0.75, 0.25, 0.1617], ["C", 0.05, 0.35, 0.1617], ["C", 0.95, 0.65, 0.1617], ["C", 0.25, 0.75, 0.1617], ["Si", 0.0, 0.0, 0.1294], ["Si", 0.3, 0.1, 0.1294], ["Si", 0.2, 0.4, 0.1294], ["Si", 0.5, 0.5, 0.1294], ["Si", 0.4, 0.8, 0.1294], ["Si", 0.7, 0.9, 0.1294], ["Si", 0.6, 0.2, 0.1294], ["Si", 0.9, 0.3, 0.1294], ["Si", 0.8, 0.6, 0.1294], ["Si", 0.1, 0.7, 0.1294], ["C", 0.25, 0.25, 0.097], ["C", 0.35, 0.95, 0.097], ["C", 0.45, 0.65, 0.097], ["C", 0.55, 0.35, 0.097], ["C", 0.65, 0.05, 0.097], ["C", 0.75, 0.75, 0.097], ["C", 0.85, 0.45, 0.097], ["C", 0.95, 0.15, 0.097], ["C", 0.05, 0.85, 0.097], ["C", 0.15, 0.55, 0.097], ["Si", 0.0994, 0.1957, 0.0656], ["Si", 0.1961, 0.8959, 0.0636], ["Si", 0.3015, 0.5973, 0.0656], ["Si", 0.4002, 0.2994, 0.0661], ["Si", 0.4992, 0.0017, 0.0649], ["Si", 0.6024, 0.7057, 0.0634], ["Si", 0.6993, 0.4074, 0.0653], ["Si", 0.7956, 0.1016, 0.0646], ["Si", 0.8989, 0.8016, 0.0623], ["Si", 0.0021, 0.499, 0.0659], ["C", 0.1411, 0.0449, 0.0305], ["C", 0.4465, 0.152, 0.0334], ["C", 0.354, 0.447, 0.0339], ["C", 0.6559, 0.5596, 0.0298], ["C", 0.5472, 0.8554, 0.0308], ["C", 0.836, 0.9532, 0.0285], ["C", 0.7463, 0.2583, 0.0344], ["C", 0.0523, 0.3471, 0.0352], ["C", 0.9586, 0.646, 0.0313], ["C", 0.2507, 0.7429, 0.0319], ["Si", 0.9779, 0.0277, 0.9979], ["Si", 0.2983, 0.093, 0.0016], ["Si", 0.2072, 0.379, 0.0039], ["Si", 0.4983, 0.5071, 0.0013], ["Si", 0.3976, 0.7986, 0.0006], ["Si", 0.6681, 0.9312, 0.9927], ["Si", 0.5927, 0.2213, 0.0031], ["Si", 0.8986, 0.3088, 0.0046], ["Si", 0.818, 0.5904, 0.9977], ["Si", 0.1195, 0.6607, 0.9995], ["O", 0.7028, 0.1504, 0.8441], ["O", 0.9034, 0.3606, 0.5803], ["O", 0.7161, 0.2894, 0.5019], ["Si", 0.374, 0.0949, 0.5253], ["B", 0.8309, 0.8193, 0.7172], ["Si", 0.3775, 0.2368, 0.8019], ["O", 0.524, 0.2797, 0.6982], ["O", 0.3341, 0.4684, 0.6887], ["Si", 0.3251, 0.5543, 0.8055], ["O", 0.846, 0.9536, 0.4092], ["O", 0.7335, 0.3737, 0.6401], ["O", 0.7898, 0.1969, 0.6946], ["Si", 0.769, 0.6116, 0.533], ["Si", 0.2371, 0.5563, 0.7184], ["O", 0.035, 0.1696, 0.7323], ["O", 0.9135, 0.7194, 0.7048], ["O", 0.8595, 0.5097, 0.5037], ["Si", 0.0383, 0.3003, 0.6026], ["O", 0.5939, 0.8152, 0.8666], ["O", 0.1016, 0.7398, 0.9579], ["O", 0.5966, 0.0343, 0.7199], ["O", 0.3453, 0.1467, 0.8413], ["O", 0.6398, 0.0895, 0.9772], ["O", 0.6123, 0.6338, 0.5173], ["Si", 0.4641, 0.5544, 0.5139], ["O", 0.1827, 0.6501, 0.5931], ["O", 0.1877, 0.6105, 0.8269], ["B", 0.8357, 0.4994, 0.8039], ["Si", 0.9484, 0.5757, 0.7311], ["Si", 0.308, 0.8039, 0.5263], ["O", 0.8748, 0.955, 0.7237], ["O", 0.1404, 0.047, 0.4099], ["O", 0.4418, 0.9978, 0.9011], ["O", 0.8554, 0.4413, 0.9778], ["O", 0.1619, 0.5127, 0.9787], ["O", 0.9676, 0.8093, 0.4698], ["Si", 0.5725, 0.2885, 0.4778], ["Si", 0.5144, 0.1998, 0.6038], ["Si", 0.3133, 0.7417, 0.6111], ["O", 0.2613, 0.2115, 0.6878], ["O", 0.142, 0.8032, 0.528], ["O", 0.0477, 0.6434, 0.4244], ["Si", 0.9558, 0.792, 0.9411], ["O", 0.1776, 0.3889, 0.5984], ["B", 0.9432, 0.7077, 0.4439], ["O", 0.4605, 0.6361, 0.8217], ["O", 0.7275, 0.0157, 0.9001], ["O", 0.8632, 0.336, 0.4394], ["O", 0.5461, 0.362, 0.9784], ["O", 0.3821, 0.4829, 0.5518], ["O", 0.9551, 0.8046, 0.8941], ["O", 0.3511, 0.4506, 0.4087], ["O", 0.6196, 0.251, 0.4325], ["Si", 0.3803, 0.3193, 0.6759], ["O", 0.5908, 0.1108, 0.6403], ["O", 0.3349, 0.3913, 0.8134], ["O", 0.619, 0.8579, 0.9499], ["Si", 0.0574, 0.1402, 0.5317], ["O", 0.2054, 0.9716, 0.7138], ["O", 0.3957, 0.5963, 0.6211], ["O", 0.3583, 0.6736, 0.5002], ["O", 0.2863, 0.1746, 0.765], ["O", 0.9596, 0.9478, 0.9565], ["Si", 0.2861, 0.5126, 0.5911], ["O", 0.6957, 0.7879, 0.7239], ["Si", 0.286, 0.8445, 0.6937], ["O", 0.3255, 0.5794, 0.7583], ["Si", 0.6996, 0.2459, 0.8049], ["Si", 0.1975, 0.1325, 0.7258], ["O", 0.9206, 0.0502, 0.8584], ["O", 0.6227, 0.5412, 0.4095], ["O", 0.4277, 0.1116, 0.5716], ["O", 0.7319, 0.547, 0.5764], ["O", 0.1695, 0.984, 0.881], ["O", 0.4435, 0.6499, 0.9782], ["Si", 0.6178, 0.1503, 0.6868], ["Si", 0.5682, 0.8795, 0.7381], ["O", 0.8678, 0.4742, 0.6967], ["O", 0.0861, 0.355, 0.4105], ["O", 0.0337, 0.6781, 0.7647], ["O", 0.5541, 0.8524, 0.4098], ["O", 0.2526, 0.2388, 0.9788], ["O", 0.3067, 0.8582, 0.6454], ["Si", 0.0421, 0.675, 0.8116], ["O", 0.5602, 0.8673, 0.7863], ["O", 0.2075, 0.7016, 0.6972], ["O", 0.9155, 0.5791, 0.8289], ["O", 0.4309, 0.8299, 0.7165], ["O", 0.3726, 0.941, 0.5076], ["O", 0.8634, 0.7493, 0.5379], ["O", 0.492, 0.4336, 0.4818], ["O", 0.8151, 0.6705, 0.433], ["Si", 0.7461, 0.3931, 0.5926], ["O", 0.6268, 0.2868, 0.5783], ["O", 0.9869, 0.2644, 0.5069], ["O", 0.7542, 0.3948, 0.819], ["O", 0.5403, 0.2394, 0.7903], ["O", 0.4137, 0.1378, 0.4101], ["O", 0.0593, 0.1562, 0.58], ["Si", 0.4973, 0.7969, 0.8269], ["O", 0.2174, 0.1459, 0.5197], ["Si", 0.3264, 0.0048, 0.8654], ["Si", 0.5918, 0.9218, 0.9046], ["Si", 0.857, 0.3448, 0.6708], ["O", 0.8349, 0.5161, 0.7642], ["O", 0.4756, 0.1747, 0.4965], ["Si", 0.8798, 0.1143, 0.734], ["O", 0.831, 0.6991, 0.9603], ["O", 0.9928, 0.2851, 0.6489], ["O", 0.4128, 0.3037, 0.6283], ["O", 0.3449, 0.9464, 0.9792], ["O", 0.3732, 0.8112, 0.571], ["O", 0.9454, 0.1789, 0.9787], ["O", 0.0928, 0.4813, 0.724], ["B", 0.7857, 0.0731, 0.8672], ["Si", 0.8623, 0.3506, 0.4878], ["O", 0.2759, 0.7587, 0.41], ["Si", 0.9854, 0.8382, 0.5165], ["Si", 0.0237, 0.9213, 0.8651], ["O", 0.0387, 0.836, 0.8247], ["O", 0.7987, 0.1737, 0.7715], ["O", 0.3559, 0.8789, 0.8354], ["O", 0.9701, 0.0018, 0.5231]]}, "structure_after_r2scan": {"lattice_angstrom": [[8.708, 4.354, 0.0], [-4.354, 8.708, 0.0], [0.0, 0.0, 33.65]], "sites_fractional": [["Si", 0.9964, 0.9991, 0.387], ["Si", 0.2827, 0.094, 0.3845], ["Si", 0.2157, 0.403, 0.3834], ["Si", 0.4906, 0.4968, 0.3841], ["Si", 0.4137, 0.8045, 0.3852], ["Si", 0.7009, 0.9014, 0.3869], ["Si", 0.5636, 0.1919, 0.3898], ["Si", 0.9324, 0.3162, 0.3946], ["Si", 0.7688, 0.5983, 0.3913], ["Si", 0.1358, 0.7036, 0.3872], ["C", 0.2495, 0.2481, 0.3531], ["C", 0.349, 0.9491, 0.354], ["C", 0.4523, 0.6512, 0.3537], ["C", 0.5453, 0.3438, 0.3554], ["C", 0.6455, 0.0542, 0.3576], ["C", 0.7487, 0.7485, 0.3563], ["C", 0.8522, 0.4535, 0.3612], ["C", 0.9475, 0.1573, 0.3589], ["C", 0.0524, 0.8463, 0.357], ["C", 0.1591, 0.5534, 0.3539], ["Si", 0.0968, 0.2014, 0.3233], ["Si", 0.1996, 0.8986, 0.3228], ["Si", 0.3038, 0.602, 0.3216], ["Si", 0.3992, 0.2975, 0.322], ["Si", 0.4993, 0.0013, 0.3231], ["Si", 0.6018, 0.7001, 0.3226], ["Si", 0.7013, 0.3973, 0.3253], ["Si", 0.798, 0.1047, 0.3252], ["Si", 0.9008, 0.7969, 0.3243], ["Si", 0.0009, 0.5031, 0.3248], ["C", 0.15, 0.05, 0.2911], ["C", 0.45, 0.15, 0.2911], ["C", 0.35, 0.45, 0.2911], ["C", 0.65, 0.55, 0.2911], ["C", 0.55, 0.85, 0.2911], ["C", 0.85, 0.95, 0.2911], ["C", 0.75, 0.25, 0.2911], ["C", 0.05, 0.35, 0.2911], ["C", 0.95, 0.65, 0.2911], ["C", 0.25, 0.75, 0.2911], ["Si", 0.0, 0.0, 0.2588], ["Si", 0.3, 0.1, 0.2588], ["Si", 0.2, 0.4, 0.2588], ["Si", 0.5, 0.5, 0.2588], ["Si", 0.4, 0.8, 0.2588], ["Si", 0.7, 0.9, 0.2588], ["Si", 0.6, 0.2, 0.2588], ["Si", 0.9, 0.3, 0.2588], ["Si", 0.8, 0.6, 0.2588], ["Si", 0.1, 0.7, 0.2588], ["C", 0.25, 0.25, 0.2264], ["C", 0.35, 0.95, 0.2264], ["C", 0.45, 0.65, 0.2264], ["C", 0.55, 0.35, 0.2264], ["C", 0.65, 0.05, 0.2264], ["C", 0.75, 0.75, 0.2264], ["C", 0.85, 0.45, 0.2264], ["C", 0.95, 0.15, 0.2264], ["C", 0.05, 0.85, 0.2264], ["C", 0.15, 0.55, 0.2264], ["Si", 0.1, 0.2, 0.1941], ["Si", 0.2, 0.9, 0.1941], ["Si", 0.3, 0.6, 0.1941], ["Si", 0.4, 0.3, 0.1941], ["Si", 0.5, 1.0, 0.1941], ["Si", 0.6, 0.7, 0.1941], ["Si", 0.7, 0.4, 0.1941], ["Si", 0.8, 0.1, 0.1941], ["Si", 0.9, 0.8, 0.1941], ["Si", 1.0, 0.5, 0.1941], ["C", 0.15, 0.05, 0.1617], ["C", 0.45, 0.15, 0.1617], ["C", 0.35, 0.45, 0.1617], ["C", 0.65, 0.55, 0.1617], ["C", 0.55, 0.85, 0.1617], ["C", 0.85, 0.95, 0.1617], ["C", 0.75, 0.25, 0.1617], ["C", 0.05, 0.35, 0.1617], ["C", 0.95, 0.65, 0.1617], ["C", 0.25, 0.75, 0.1617], ["Si", 0.0, 0.0, 0.1294], ["Si", 0.3, 0.1, 0.1294], ["Si", 0.2, 0.4, 0.1294], ["Si", 0.5, 0.5, 0.1294], ["Si", 0.4, 0.8, 0.1294], ["Si", 0.7, 0.9, 0.1294], ["Si", 0.6, 0.2, 0.1294], ["Si", 0.9, 0.3, 0.1294], ["Si", 0.8, 0.6, 0.1294], ["Si", 0.1, 0.7, 0.1294], ["C", 0.25, 0.25, 0.097], ["C", 0.35, 0.95, 0.097], ["C", 0.45, 0.65, 0.097], ["C", 0.55, 0.35, 0.097], ["C", 0.65, 0.05, 0.097], ["C", 0.75, 0.75, 0.097], ["C", 0.85, 0.45, 0.097], ["C", 0.95, 0.15, 0.097], ["C", 0.05, 0.85, 0.097], ["C", 0.15, 0.55, 0.097], ["Si", 0.0994, 0.1948, 0.0653], ["Si", 0.1969, 0.8957, 0.0637], ["Si", 0.3023, 0.5965, 0.0657], ["Si", 0.4007, 0.2987, 0.0658], ["Si", 0.4995, 0.0012, 0.0649], ["Si", 0.6027, 0.7047, 0.0634], ["Si", 0.7, 0.4058, 0.065], ["Si", 0.7963, 0.1004, 0.0644], ["Si", 0.8998, 0.8005, 0.0624], ["Si", 0.0025, 0.4978, 0.0659], ["C", 0.1418, 0.0436, 0.0304], ["C", 0.4474, 0.1512, 0.0333], ["C", 0.3544, 0.4464, 0.0339], ["C", 0.6572, 0.5586, 0.0297], ["C", 0.5482, 0.8546, 0.0312], ["C", 0.8383, 0.9513, 0.0285], ["C", 0.7468, 0.256, 0.0342], ["C", 0.0525, 0.3459, 0.0352], ["C", 0.9596, 0.6449, 0.0318], ["C", 0.2529, 0.7427, 0.0328], ["Si", 0.9798, 0.0246, 0.9973], ["Si", 0.2992, 0.0924, 0.0017], ["Si", 0.2074, 0.3787, 0.0039], ["Si", 0.4994, 0.5054, 0.0014], ["Si", 0.3987, 0.7979, 0.001], ["Si", 0.6721, 0.9287, 0.9941], ["Si", 0.5937, 0.2184, 0.0027], ["Si", 0.8995, 0.3059, 0.0045], ["Si", 0.8207, 0.5879, 0.9978], ["Si", 0.1222, 0.6603, 0.001], ["O", 0.7223, 0.0808, 0.8393], ["O", 0.9423, 0.3374, 0.5834], ["O", 0.7345, 0.2566, 0.5017], ["Si", 0.3969, 0.0644, 0.5249], ["B", 0.8755, 0.7622, 0.7201], ["Si", 0.4201, 0.1956, 0.8], ["O", 0.5627, 0.2227, 0.6984], ["O", 0.3798, 0.4194, 0.6909], ["Si", 0.369, 0.5098, 0.8076], ["O", 0.8488, 0.9505, 0.409], ["O", 0.7688, 0.3321, 0.6422], ["O", 0.8274, 0.1403, 0.6933], ["Si", 0.791, 0.5788, 0.5359], ["Si", 0.2789, 0.5069, 0.72], ["O", 0.075, 0.1158, 0.7303], ["O", 0.958, 0.6602, 0.7091], ["O", 0.8791, 0.4777, 0.5061], ["Si", 0.0738, 0.2658, 0.6045], ["O", 0.6229, 0.7775, 0.8689], ["O", 0.112, 0.7463, 0.9606], ["O", 0.6372, 0.9756, 0.7179], ["O", 0.3819, 0.1004, 0.8375], ["O", 0.6401, 0.0849, 0.977], ["O", 0.6341, 0.6025, 0.5208], ["Si", 0.487, 0.5235, 0.5153], ["O", 0.2135, 0.6123, 0.5959], ["O", 0.2343, 0.5633, 0.831], ["B", 0.8855, 0.4337, 0.8081], ["Si", 0.9913, 0.5148, 0.7347], ["Si", 0.3274, 0.7726, 0.5276], ["O", 0.9187, 0.8995, 0.7225], ["O", 0.1423, 0.0469, 0.4095], ["O", 0.4676, 0.9644, 0.8993], ["O", 0.8561, 0.4385, 0.9781], ["O", 0.1619, 0.5133, 0.9792], ["O", 0.9737, 0.7919, 0.4723], ["Si", 0.5915, 0.2606, 0.4772], ["Si", 0.5524, 0.1583, 0.6032], ["Si", 0.3455, 0.7046, 0.6126], ["O", 0.2998, 0.1618, 0.6856], ["O", 0.161, 0.7692, 0.529], ["O", 0.0501, 0.6394, 0.4235], ["Si", 0.9657, 0.7871, 0.9421], ["O", 0.216, 0.3498, 0.6021], ["B", 0.9468, 0.6972, 0.4446], ["O", 0.5043, 0.5935, 0.8226], ["O", 0.7589, 0.9766, 0.8996], ["O", 0.8747, 0.3159, 0.4401], ["O", 0.5465, 0.3601, 0.9786], ["O", 0.4084, 0.4468, 0.5527], ["O", 0.9783, 0.7777, 0.8951], ["O", 0.3522, 0.4502, 0.4084], ["O", 0.6346, 0.2318, 0.4314], ["Si", 0.4212, 0.2707, 0.6762], ["O", 0.6263, 0.0617, 0.6387], ["O", 0.3826, 0.3475, 0.8149], ["O", 0.6321, 0.8464, 0.9522], ["Si", 0.0799, 0.1108, 0.5321], ["O", 0.259, 0.9234, 0.7174], ["O", 0.4308, 0.5603, 0.6216], ["O", 0.3793, 0.6416, 0.5021], ["O", 0.3264, 0.1428, 0.7626], ["O", 0.9624, 0.945, 0.9555], ["Si", 0.3183, 0.4765, 0.5929], ["O", 0.7415, 0.7324, 0.7288], ["Si", 0.3317, 0.7938, 0.6962], ["O", 0.3632, 0.5329, 0.7603], ["Si", 0.7388, 0.1884, 0.8032], ["Si", 0.2395, 0.0868, 0.7249], ["O", 0.9473, 0.0042, 0.8543], ["O", 0.6241, 0.5391, 0.4094], ["O", 0.4592, 0.0798, 0.5704], ["O", 0.7569, 0.5096, 0.579], ["O", 0.198, 0.9472, 0.8775], ["O", 0.4446, 0.6488, 0.9788], ["Si", 0.6551, 0.0943, 0.6856], ["Si", 0.6114, 0.8255, 0.7396], ["O", 0.9043, 0.4156, 0.701], ["O", 0.0877, 0.3554, 0.4096], ["O", 0.0804, 0.612, 0.7685], ["O", 0.5554, 0.8519, 0.4093], ["O", 0.2532, 0.2382, 0.9791], ["O", 0.346, 0.8167, 0.648], ["Si", 0.0851, 0.6168, 0.8154], ["O", 0.5984, 0.8259, 0.7878], ["O", 0.2488, 0.6529, 0.6989], ["O", 0.9638, 0.5148, 0.833], ["O", 0.4781, 0.7679, 0.7174], ["O", 0.3915, 0.9091, 0.5083], ["O", 0.8855, 0.7165, 0.541], ["O", 0.5137, 0.4064, 0.4822], ["O", 0.8184, 0.6609, 0.4341], ["Si", 0.7818, 0.3566, 0.5948], ["O", 0.6704, 0.2435, 0.5794], ["O", 0.005, 0.2328, 0.5072], ["O", 0.8077, 0.3248, 0.8225], ["O", 0.5816, 0.1986, 0.787], ["O", 0.4169, 0.139, 0.4096], ["O", 0.0878, 0.125, 0.5803], ["Si", 0.533, 0.7556, 0.8282], ["O", 0.2401, 0.1172, 0.5197], ["Si", 0.3564, 0.9634, 0.8629], ["Si", 0.6171, 0.8914, 0.9053], ["Si", 0.8913, 0.2943, 0.6723], ["O", 0.8818, 0.4523, 0.7685], ["O", 0.495, 0.1443, 0.4951], ["Si", 0.9201, 0.0592, 0.7323], ["O", 0.8408, 0.6937, 0.9601], ["O", 0.0278, 0.2393, 0.6502], ["O", 0.456, 0.2637, 0.6287], ["O", 0.3474, 0.9461, 0.9795], ["O", 0.3941, 0.7801, 0.5722], ["O", 0.9457, 0.1758, 0.9786], ["O", 0.1364, 0.4261, 0.7238], ["B", 0.8125, 0.0213, 0.8645], ["Si", 0.8801, 0.321, 0.4882], ["O", 0.2767, 0.7581, 0.4097], ["Si", 0.0038, 0.8086, 0.5188], ["Si", 0.0527, 0.8792, 0.8635], ["O", 0.0708, 0.7792, 0.8261], ["O", 0.8385, 0.1177, 0.7697], ["O", 0.3878, 0.8328, 0.8346], ["O", 0.9915, 0.972, 0.5261]]}, "definitions": "The barrier for holes is the channel's valence edge less the insulator's, and that for electrons is the insulator's conduction edge less the channel's. By our own rule, the glass's valence edge passes over one filled level for every 20 anions, which in oxides usually puts it 0.2 to 0.7 eV under the highest, and with nitrogen can put it further. Its conduction edge passes over up to as many empty levels that are spread over fewer than ten atoms.", "run_times": ["r²SCAN and HSE06 on the channel's crystal in our DFT code (8 atoms): 9 s on 16 vCPUs (AMD EPYC).", "melt, quench and vibrations of the glass with PET-MAD, 6 runs (118 atoms): 2,269 to 2,342 s each on 4 vCPUs (AMD EPYC).", "r²SCAN relaxation of the glass in our DFT code, 6 runs (118 atoms): 123 to 298 s each on 16 vCPUs (AMD EPYC).", "levels of the glass in our DFT code, once with HSE06 and twice with dielectric-dependent PBE0, 6 runs (118 atoms): 240 to 403 s each on 16 vCPUs (AMD EPYC, Intel Xeon).", "melt and quench of the insulator on the channel with PET-MAD, 10 runs (253 atoms): 647 to 1,498 s each on 16 vCPUs (AMD EPYC, Intel Xeon).", "r²SCAN relaxation of the stack in our DFT code, 10 runs (253 atoms): 77 to 260 s each on 16 vCPUs (AMD EPYC, Intel Xeon)."]}